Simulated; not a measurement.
{"formula": "V3Si", "space_group": "Pm-3n", "property": "relaxed structure and ground state", "method": {"name": "PBEsol", "program": "dft", "in_general": "The crystal is relaxed with density functional theory in a plane-wave PAW code, using PBEsol, a GGA functional, with spin. DFT starts from a learned potential's guess (PET-MAD or PET-OMat) where that lies near the starting structure, and from the starting structure too where the guess goes far. A few collinear magnetic orders are tried wherever a moment survives, and the relaxation keeps the starting symmetry unless such an order lowers it. All this is at 0 K, for perfectly ordered crystals, without zero-point energy, spin–orbit coupling, a Hubbard U or long-range dispersion forces."}, "values": {"volume_Å3_per_atom": 12.56, "density_g_per_cm3": 5.98, "formation_energy_eV_per_atom": -0.513, "band_gap_eV": 0.0, "magnetic_order": "none"}, "structure": {"cell": {"a": 4.649}, "sites": [["V", "6c", 0.25, 0, 0.5], ["Si", "2a", 0, 0, 0]], "relaxed_in": "PBEsol", "starting_structure": "a measured one from the Crystallography Open Database", "before_relaxation": {"space_group": "Pm-3n", "cell": {"a": 4.732}, "sites": [["V", "6c", 0.25, 0, 0.5], ["Si", "2a", 0, 0, 0]]}}, "measured": ["Measured at an unlisted temperature: a = 4.732 Å (Kitchingman et al., Journal of Applied Crystallography 12, 473, 1979; COD 2300555). The relaxed volume is 5.2% smaller."], "notes_on_the_results": {"notes": ["Relaxed V₃Si: space group Pm-3n, 8 atoms in the primitive cell, 12.56 Å³ per atom, 5.98 g/cm³", "Neighbours: V has 10 V (2 at 2.32 and 8 at 2.85 Å) and 4 Si at 2.60 Å. Si has 12 V at 2.60 Å [icosahedron].", "Formation energy: −0.513 eV per atom, from bcc V (space group Im-3m) and Si (space group Fd-3m).", "Magnetism: no moments. No lower state came from starting with parallel or opposed spins.", "Band gap (PBEsol): none, so it is a metal. The density of states at the Fermi level, averaged over about 0.1 eV, is 1.85 per eV per atom."]}, "run_times": {"this_calculation": ["PBEsol single point, 11 runs: from 2 s (8 atoms, 500 k-points, light settings) to 2.2 min (16 atoms, 250 k-points, spin-polarised, light settings) on 4 vCPUs, summing to 5.7 min.", "PBEsol single point (16 atoms, 6×6×6 k-mesh, spin-polarised, light settings): 13 s on 16 vCPUs (AMD EPYC).", "PBEsol relaxation (8 atoms, 500 k-points, 4 steps): 9 s on 4 vCPUs (AMD EPYC).", "PBEsol single point with band energies, 2 runs (8 atoms, 500 k-points, bands at 85 k-points): 5 to 8 s each on 4 vCPUs.", "Together these used 28 vCPU-minutes."]}}